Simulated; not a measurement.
{"formula": "Sc2AlVO6", "space_group": "R3", "property": "lattice thermal conductivity", "of": {"temperature_K": 600}, "method": {"name": "the phonons' Boltzmann equation with three-phonon, four-phonon and isotope scattering but none by spins, and wave-like tunnelling between branches, on forces from r²SCAN+U", "program": "The DFT code, phono3py 4.13 and FourPhonon 1.3, with our own scripts for the force constants", "known_error": "Our test against measurement left out runs that failed such a check."}, "notes": ["The crystal is taken as perfectly ordered, and any mixing of its elements on one kind of site, as in a solid solution, would usually lower the conductivity, and greatly if their masses differ widely.", "An element's sites are numbered in the order in which the structure lists them.", "Wavevectors q are in the reciprocal axes of the conventional cell.", "The remaining notes are on the crystal's structure and ground state.", "In our tests on oxides, the gap in r²SCAN with a U missed measured ones by 0.5 eV on average, and was about as often too wide as too narrow.", "r²SCAN+U can choose the wrong magnetic order, or give one to a crystal that really has none."], "caution": "Some of these results are doubtful; see the notes after them.", "values": {"conductivity_W_per_m_K": null}, "structure": {"cell": {"a": 5.133, "c": 13.593}, "sites": [["Sc", "3a", 0, 0, 0], ["Sc", "3a", 0, 0, 0.499], ["Al", "3a", 0, 0, 0.2116], ["V", "3a", 0, 0, 0.7123], ["O", "9b", 0.048, 0.3415, 0.2792], ["O", "9b", 0.0566, 0.695, 0.7834]], "relaxed_in": "r²SCAN+U (U = 1 eV on V)", "starting_structure": "a calculated one from the Alexandria database"}, "ground_state": {"method": "r²SCAN+U", "program": "dft", "energy_above_hull_meV_per_atom": 51, "magnetic_order": "antiferromagnetic"}, "notes_on_the_results": {"notes": ["The conductivity isn't settled, since the fitted force constants miss the cubic forces by 28.9%, where the limit is 25%. That is a failure of the fit, which in a magnet or a metal can come of the electrons changing their state as the atoms move.", "The solution itself came to 4.38 W/(m K), as a mean over directions. That and the figures below may be far off, and count as no values. The force constants were fitted to the forces in 70 randomly displaced supercells, with Born charges found by perturbation theory with PBEsol+U, on the crystal as relaxed in that, with a U of 2.4 eV on V.", "By direction, the solution came to 4.60 W/(m K) in the plane of a and b, and 3.96 along c.", "The forces are those of the antiferromagnetic state that was calculated, at 0 K. Its spins or orbitals then have less symmetry than the crystal, so the fit averages the force constants over their domains, and misses the harmonic forces by 2.3%. Heat that the spins carry is left out, and so is their scattering of phonons. That scattering would lower the lattice's part, above all where the spins are disordered. In our test at 300 K, MnF₂, MnO and MnTe, and NiO and Fe₂O₃ with a U, came out at 0.7 to 1.4 times their measured conductivities, but Cr₂O₃ at 3.4 times.", "The heat capacity is 3.68 MJ/(m³ K). In displacements as large as classical thermal motion's, the cubic forces are 20% of the harmonic ones. The strongest bonds set that figure, which says little of a loosely held atom. Over all the modes, most of which carry little heat, the phonons' widths are on average 4.5% of their frequencies. Four-phonon collisions make 6% of the scattering of those that carry the heat.", "Half of the heat is carried by phonons below 107 cm⁻¹, and nine tenths below 263, in a spectrum that reaches 738. Half is carried by free paths of over 9.3 nm, in modes that hold 0.90% of the heat capacity. Half is carried by phonons that are faster than 4.2 km/s, and half by those that live longer than 2.0 ps. These medians follow whichever modes still carry the heat, so more scattering can raise them.", "By frequency, in steps of 50 cm⁻¹ from zero, the shares of the heat are 9, 38, 27, 12, 4, 3, 2 and 2%, with 4% above 400. By branch, counted from the lowest at each wavevector, the first 6 carry 19, 35, 28, 3, 2 and 2%, and the other 24 together 11%.", "These are the 8 modes with the largest shares of the heat on this mesh of 1,089 wavevectors, each with its number of equivalent wavevectors, its frequency, speed and lifetime, and their joint share: branch 3 at q = (1/11, 0, 0), ×6, 63 cm⁻¹, 9.1 km/s, 8.4 ps, 7.2%; branch 2 at q = (1/11, 0, 0), ×6, 31 cm⁻¹, 4.5 km/s, 18 ps, 3.8%; branch 3 at q = (0, 0, 1/3), ×2, 67 cm⁻¹, 8.0 km/s, 11 ps, 3.3%; branch 2 at q = (1/11, 0, 1/3), ×6, 50 cm⁻¹, 4.6 km/s, 14 ps, 3.2%; branch 2 at q = (0, 1/11, 1/3), ×6, 51 cm⁻¹, 4.6 km/s, 13 ps, 3.0%; branch 3 at q = (1/11, 1/11, 0), ×6, 107 cm⁻¹, 8.8 km/s, 2.9 ps, 1.9%; branch 3 at q = (1/11, 0, 1/3), ×6, 85 cm⁻¹, 7.8 km/s, 2.6 ps, 1.7%; branch 1 at q = (0, 1/11, 1/3), ×6, 45 cm⁻¹, 4.6 km/s, 6.9 ps, 1.6%. The modes nearest Γ also stand for the longer waves that the mesh misses, so their shares, and those of the lowest frequencies, depend on the mesh.", "It would be 5% higher without four-phonon scattering, the same with one isotope of each element, and the same by relaxation times, which treat every collision as resisting the flow. Tunnelling between modes gives 22% of it, or 0.97 W/(m K), which is left out of the shares of the heat above. Our own correction for the longest sound waves, which phono3py's mesh samples poorly, gives 9% of the conductivity. In grains of 100 nm, whose walls scatter every phonon, it is 3.78 W/(m K), or 86% as much. That includes 0.98 W/(m K) of tunnelling, which was calculated again with the walls' scattering added to the modes' widths. Of the heat in those grains, tunnelling aside, half is carried below 119 cm⁻¹ and nine tenths below 293, and the lowest three branches carry 79%. With tunnelling, the conductivity within such a grain is 3.98 W/(m K) along a, 3.98 along b and 3.38 along c. Tunnelling isn't calculated again for the mean values without four-phonon scattering and with one isotope of each element, but is held at 0.97 W/(m K).", "By the fitted force constants, the lowest optical mode at Γ is 229 cm⁻¹, moving the atoms mostly along c, with 69% of its kinetic energy on Sc (41% on Sc1 and 27% on Sc2) and 21% on V; and the lowest mode of the waves that double the cell, at q = (0, 0, 3/2), is 130 cm⁻¹, moving the atoms mostly perpendicular to c, with 46% of its kinetic energy on Sc (33% on Sc2 and 13% on Sc1), 41% on O (25% on O2 and 16% on O1) and 12% on Al. A mode can be low because its atoms are heavy, so these shares needn't show which atom is held most loosely.", "At 600 K its phonons are strongly damped. Heat then also shifts their frequencies, which is left out, and can change the value by a third or more.", "A separate calculation of its harmonic spectrum, by frozen waves, found no imaginary mode at its own wavevectors."]}, "run_times": {"this_property": ["Drawing of randomly displaced supercells: 2 s on 4 vCPUs (AMD EPYC).", "r²SCAN+U single point, 74 runs (spin-polarised): from 25 s (60 atoms, 2×2×2 k-mesh) to 6.3 min (100 atoms, 8 k-points) on 16 vCPUs (AMD EPYC), summing to 2.0 h.", "PBEsol+U single point, 4 runs (20 atoms, spin-polarised): from 10 s (24 k-points, light settings) to 33 s (60 k-points) on 4 vCPUs (AMD EPYC), summing to 78 s.", "PBEsol+U single point (20 atoms, 192 k-points, spin-polarised): 34 s on 16 vCPUs (AMD EPYC).", "PBEsol+U search for the lowest filling of the orbitals, 2 runs (20 atoms, 18 k-points, spin-polarised, light settings): 14 to 61 s each on 4 vCPUs (AMD EPYC).", "PBEsol+U relaxation (20 atoms, 60 k-points, spin-polarised, 6 steps): 18 s on 16 vCPUs (AMD EPYC).", "PBEsol+U single point with band energies, 2 runs (20 atoms, 192 k-points, spin-polarised): 36 s (bands at 22 k-points) and 44 s (bands at 133 k-points) on 16 vCPUs (AMD EPYC).", "PBEsol+U DFPT permittivity and Born charges with their ground state (20 atoms, 80 k-points, further k-points of its own for the field's response, spin-polarised): 1.7 min on 16 vCPUs (AMD EPYC).", "phono3py and FourPhonon, phonon Boltzmann transport with three-phonon scattering and randomly sampled four-phonon processes, after a fit of force constants to given forces (10 atoms, 1,089 three-phonon q-points): 5.8 min on 16 vCPUs (AMD EPYC).", "Together these used 34 vCPU-hours."]}}